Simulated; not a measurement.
{"formula": "C12H8N4S", "space_group": "C2/c", "property": "electric field gradients and quadrupole couplings", "method": {"name": "r²SCAN+rVV10", "program": "dft", "known_error": "In our tests on 74 crystals, 83 quadrupole couplings of various elements lay typically 10% from the measured ones, and within 25% four times in five, though small ones can be far off."}, "notes": ["The gradients are for atoms at rest. Vzz is the tensor's principal value of largest size. A coupling is the size of eQVzz/h, for the isotope's tabulated quadrupole moment Q (Stone, IAEA, INDC(NDS)-0833, 2021). A site's number counts its element's sites in the structure's order.", "Our tests had no ²H, and no ¹⁴N in a molecule. Where water or a CH₃, NH₃ or NH₄ group turns, a measured coupling is an average, and can be far smaller.", "The remaining notes are on the crystal's structure and ground state.", "In a crystal of molecules, the gap in r²SCAN+rVV10 was typically 35 to 45% narrower than by G₀W₀ in our tests."], "caution": "Some of these results are doubtful; see the notes after them.", "structure": {"cell": {"a": 26.332, "b": 5.685, "c": 6.838, "beta": 104.65}, "sites": [["C", "8f", 0.0447, 0.1493, 0.2429], ["C", "8f", 0.0984, 0.1992, 0.2364], ["C", "8f", 0.1131, 0.4177, 0.175], ["C", "8f", 0.1375, 0.0279, 0.2957], ["C", "8f", 0.1649, 0.4525, 0.1713], ["C", "8f", 0.2005, 0.2685, 0.228], ["H", "8f", 0.0843, 0.4428, 0.6314], ["H", "8f", 0.1276, 0.1406, 0.8508], ["H", "8f", 0.1779, 0.3802, 0.6252], ["H", "8f", 0.241, 0.2916, 0.2218], ["N", "8f", 0.0253, 0.0634, 0.7461], ["N", "8f", 0.1872, 0.06, 0.2912], ["S", "4e", 0, 0.3697, 0.25]], "relaxed_in": "r²SCAN+rVV10", "starting_structure": "a measured one from the Crystallography Open Database"}, "values": {"sites": {"C1": {"Vzz_1e21_V_per_m2": -2.3, "asymmetry": 0.05}, "C2": {"Vzz_1e21_V_per_m2": 2.15, "asymmetry": 0.82}, "C3": {"Vzz_1e21_V_per_m2": 3.44, "asymmetry": 0.18}, "C4": {"Vzz_1e21_V_per_m2": 3.04, "asymmetry": 0.5}, "C5": {"Vzz_1e21_V_per_m2": 3.13, "asymmetry": 0.08}, "C6": {"Vzz_1e21_V_per_m2": 3.46, "asymmetry": 0.62}, "H1": {"Vzz_1e21_V_per_m2": 2.75, "asymmetry": 0.06, "isotope": "2H", "quadrupole_coupling_size_MHz": 0.19, "highest_NQR_line_MHz": 0.146}, "H2": {"Vzz_1e21_V_per_m2": 2.78, "asymmetry": 0.05, "isotope": "2H", "quadrupole_coupling_size_MHz": 0.192, "highest_NQR_line_MHz": 0.147}, "H3": {"Vzz_1e21_V_per_m2": 2.84, "asymmetry": 0.06, "isotope": "2H", "quadrupole_coupling_size_MHz": 0.196, "highest_NQR_line_MHz": 0.15}, "H4": {"Vzz_1e21_V_per_m2": 2.68, "asymmetry": 0.07, "isotope": "2H", "quadrupole_coupling_size_MHz": 0.185, "highest_NQR_line_MHz": 0.142}, "N1": {"Vzz_1e21_V_per_m2": -9.17, "asymmetry": 0.37, "Vzz_axis": "at 47° to its shortest bond (to C)", "isotope": "14N", "quadrupole_coupling_size_MHz": 4.53, "highest_NQR_line_MHz": 3.82}, "N2": {"Vzz_1e21_V_per_m2": -10.0, "asymmetry": 0.36, "Vzz_axis": "at 60° to its shortest bond (to C)", "isotope": "14N", "quadrupole_coupling_size_MHz": 4.95, "highest_NQR_line_MHz": 4.16}, "S": {"Vzz_1e21_V_per_m2": 14.1, "asymmetry": 0.47, "isotope": "33S", "quadrupole_coupling_size_MHz": 23.6, "highest_NQR_line_MHz": 12.2}}}, "ground_state": {"method": "r²SCAN+rVV10", "program": "dft", "energy_above_hull_meV_per_atom": 266, "magnetic_order": "none"}, "notes_on_the_results": {"notes": ["By Löwdin's projections, N1's p orbital along the axis of Vzz holds 1.55 electrons, and the two across it 1.10 each on average; N2's p orbital along the axis of Vzz holds 1.62 electrons, and the two across it 1.13 each on average. These counts move charge from anions to cations, so they compare only between sites with like neighbours, and to about 0.03 electron. In our tests such counts followed large changes of a gradient, but not always those of about 10%.", "Where the asymmetry is near 1, Vzz's sign and axis say little.", "The remaining notes are on the crystal's structure and ground state.", "Its volume ends 6% smaller than in the measured structure from which it began. The calculation leaves out thermal and zero-point expansion."]}, "run_times": {"this_property": ["r²SCAN+rVV10 single point with electric field gradients (50 atoms, 80 k-points): 15 s on 16 vCPUs (AMD EPYC).", "r²SCAN+rVV10 single point (50 atoms, 80 k-points): 26 s on 16 vCPUs (AMD EPYC).", "Together these used 11 vCPU-minutes."]}}